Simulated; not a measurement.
{"formula": "Sr2BN2F", "space_group": "Pnma", "property": "point defect", "of": {"defect": "B on N's site", "site": ["N", "4c", 0.3173, 0.25, 0.7293]}, "method": {"name": "HSE06 supercell at one k-point, with the atoms held where r²SCAN left them after a search in PBEsol, and corrected for its size", "program": "VASP 6.6.1, with our DFT code for the band gap and the permittivities, and pydefect 0.10.1 for the correction", "known_error": "This sort of defect wasn't checked systematically, but donors' levels deeper than 0.1 eV were 0.3 eV from measured ones on average, and anion vacancies' 0.5 eV; it binds localised holes less deeply than our study in r²SCAN, by up to 2 eV in the widest gaps."}, "notes": ["VASP then ran HSE06 on six of the defect's structures and on the perfect cell, with the atoms held. Those are the states that were stable in r²SCAN or might become so, and the hybrid hasn't tested any other charge. The valence-band top is the perfect cell's highest level, moved by r²SCAN's step from its k-point to the true top, and the gap of 3.7 eV is HSE06's by our DFT code.", "Each charge's spin was chosen at a k-point that splits degenerate levels, and in PBEsol unless another came close there, so a higher one may be the true one. Only the nearest neighbours are listed, so longer bonds may be left out.", "The remaining notes are on the crystal's structure and ground state.", "The gap in r²SCAN is typically 20 to 30% too narrow, by our tests."], "caution": "Some of these results are doubtful; see the notes after them.", "structure": {"cell": {"a": 9.865, "b": 3.908, "c": 10.197}, "sites": [["Sr", "4c", 0.0262, 0.25, 0.1616], ["Sr", "4c", 0.1767, 0.25, 0.5201], ["B", "4c", 0.2289, 0.25, 0.8276], ["N", "4c", 0.1472, 0.25, 0.9337], ["N", "4c", 0.3173, 0.25, 0.7293], ["F", "4c", 0.4538, 0.25, 0.1005]], "relaxed_in": "r²SCAN", "starting_structure": "a measured one from the Crystallography Open Database"}, "values": {"host_band_gap_eV": 3.74, "stable_charges": [2, 1, 0, -1, -2], "transition_levels": [{"charges": "+2/+1", "above_valence_band_eV": 0.63, "below_conduction_band_eV": 3.11}, {"charges": "+1/0", "above_valence_band_eV": 0.77, "below_conduction_band_eV": 2.97}, {"charges": "0/-1", "above_valence_band_eV": 2.37, "below_conduction_band_eV": 1.37}, {"charges": "-1/-2", "above_valence_band_eV": 3.01, "below_conduction_band_eV": 0.73}]}, "ground_state": {"method": "r²SCAN", "program": "our DFT code", "energy_above_hull_meV_per_atom": 0, "magnetic_order": "none"}, "notes_on_the_results": {"notes": ["Charges from +2 to −2 were calculated, in a supercell of 72 atoms whose images lie 9.9 Å apart. There, at one mean-value k-point, away from Γ, VASP relaxed 17 defect structures with PBEsol, and then, with r²SCAN, the best at each charge that the defect held. A relaxation stops, often at its first step in the second functional, once it is predicted to gain under 4 meV more in the first or 8 meV in the second, and that gain is counted. One that runs out of steps may have up to 50 meV left. The size correction (after Kumagai and Oba) uses a static permittivity of 9.4 to 10.4 by axis. Of two sites it is on the one that is lowest at a charge of −2, by 0.31 eV in PBEsol. Its other charges were started only there, and on another site its levels may differ.", "As the Fermi level rises through the gap, the defect's charge goes from +2 to +1, then 0, then −1, then −2. (+2/+1) lies 0.63 eV above the valence-band top and 3.11 eV below the conduction-band bottom. (+1/0) lies 0.77 eV above the valence-band top and 2.97 eV below the conduction-band bottom. (0/−1) lies 2.37 eV above the valence-band top and 1.37 eV below the conduction-band bottom. (−1/−2) lies 3.01 eV above the valence-band top and 0.73 eV below the conduction-band bottom.", "Counting from the valence-band top, the study from r²SCAN's energies, in the same gap, has (+2/+1) at 0.58 eV; (+1/0) at 0.64 eV; (0/−1) unsettled at 2.22 eV; (−1/−2) at 3.14 eV. That study's energy at a charge of −1 isn't plain r²SCAN's, whose self-interaction tends to spread a carrier. The trapped hole's energy is taken from its orbital, as calculated in the same structure without that carrier.", "At a charge of −2, it has 1 B at 1.52 Å, where N had 1 B at 1.33 Å, and lies 0.3 Å off the site. At a charge of −1, with one unpaired electron and 73% of the atoms' spin on one B and one N, it has 1 B at 1.55 Å, where N had 1 B at 1.33 Å, and lies 0.3 Å off the site. At a charge of 0, with two unpaired electrons and 79% of the atoms' spin on one B and one N, it has 1 B at 1.57 Å, where N had 1 B at 1.33 Å. At a charge of +1, with one unpaired electron and 77% of the atoms' spin on one B and one N, it has 1 F at 1.59 Å and 1 B at 1.60 Å, where N had 1 B at 1.33 Å, and lies 0.6 Å off the site, and one F atom has moved 1.4 Å towards the defect's site. At a charge of +2, it has 1 F at 1.46 Å and 1 B at 1.64 Å, where N had 1 B at 1.33 Å, and lies 0.6 Å off the site, and one F atom has moved 1.5 Å towards the defect's site.", "With self-interaction taken out, the study in r²SCAN traps a hole 3.14 eV from the valence-band top, at a charge of −1. Methods can differ by half an eV or more on such a carrier, even on one structure.", "The charge +1 is stable by only 0.07 eV, which is within this method's error, so it may not be stable at all. HSE06 often makes so wide a gap too narrow, by a few tenths of an eV or, in the widest, by over 2 eV, so levels may lie further from one edge or both than is given, and one just inside the true gap may be missed."]}, "run_times": {"this_property": ["Our DFT code, r²SCAN single point (24 atoms, 24 k-points): 14 s on 4 vCPUs (AMD EPYC).", "Our DFT code, HSE06 single point (24 atoms, 12 k-points): 58 s on 16 vCPUs (AMD EPYC).", "Our DFT code, r²SCAN single point with band energies (24 atoms, 48 k-points, bands at 4 k-points): 24 s on 4 vCPUs (AMD EPYC).", "Our DFT code, r²SCAN DFPT Γ-point phonons, permittivity and Born charges with their ground state (24 atoms, 24 k-points, further k-points of its own for the field's response): 51 s on 16 vCPUs (AMD EPYC).", "pydefect, finite-size charge corrections, 28 runs: 2 to 4 s each on 4 vCPUs, summing to 70 s.", "Its runs, timed or not, include those on the perfect crystal, and the semilocal search for the defect's structures."]}}